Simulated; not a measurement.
{"formula": "Zr3SiC", "space_group": "Cmcm", "property": "surface energy and work function", "of": {"face": "(0 0 1)", "terminations": ["ZrSi, with Zr at 1.75 Å beneath it as cut", "Zr, with C at 0.45 Å beneath it as cut"]}, "method": {"name": "r²SCAN on a slab", "program": "dft", "known_error": "In our r²SCAN tests, work functions were 0.2 eV too low on average and up to 0.7 (37 faces of 16 crystals), and five elements' mean surface energies within 21% of measurement; compounds' are untested."}, "notes": ["The surface stress is rough: in our test on one face of a metal, it went from 0.8 to 1.9 N/m with the mesh and the thickness.", "The cut breaks 25.5 Zr–Zr (3.26 to 3.51 Å), 15.3 Zr–Si (2.82 to 2.97 Å) and 5.1 Zr–C (2.30 Å) bonds per nm², for the two new faces together.", "The slab's two sides differ, so its energy and stress are their means, and any pair of numbers is in the order of the terminations.", "The slab is bare and stoichiometric. A learned potential (PET-OMat) chose its cut and starting positions, from which r²SCAN relaxed it, with its middle held. A reconstruction may have been missed, and no other thickness was tried."], "structure": {"cell": {"a": 3.491, "b": 11.212, "c": 8.821}, "sites": [["Zr", "4c", 0, 0.0583, 0.25], ["Zr", "8f", 0, 0.3689, 0.0512], ["Si", "4c", 0, 0.7489, 0.25], ["C", "4a", 0, 0, 0]], "relaxed_in": "r²SCAN", "starting_structure": "a calculated one from the Alexandria database", "slab": {"atoms": 20, "thickness_A": 17.6, "surface_cell": {"a": 3.49, "b": 5.87, "gamma": 72.7}}}, "values": {"mean_surface_energy_J_per_m2": 2.18, "work_function_eV": [3.68, 3.38], "mean_tensile_surface_stress_averaged_over_directions_N_per_m": 2.1, "outer_atoms_move_out_from_slab_middle_A": [{"Zr": -0.11, "Si": -0.1}, {"Zr": -0.09}]}, "ground_state": {"method": "r²SCAN", "program": "dft", "energy_above_hull_meV_per_atom": 29, "magnetic_order": "none"}, "run_times": {"this_property": ["The learned potential PET-OMat, first guess at the structure, which DFT may not use (10 atoms): 9 s on 4 vCPUs (AMD EPYC).", "The learned potential PET-OMat, screening and relaxations of candidate slabs, 4 runs (at most 112 atoms): from 38 s (1 face) to 3.8 min (13 faces) on 16 vCPUs, summing to 6.2 min.", "r²SCAN relaxation in a fixed cell, 3 runs (cell with vacuum): from 39 s (30 atoms, 33 k-points, 6 steps) to 67 s (60 atoms, 30 k-points, 5 steps) on 16 vCPUs (AMD EPYC), summing to 2.5 min.", "r²SCAN relaxation in a fixed cell (20 atoms, 121 k-points, cell with vacuum, 6 steps): 5 s on one H100 GPU.", "r²SCAN single point, 6 runs: from 23 s (10 atoms, 2,048 k-points) to 58 s (60 atoms, 56 k-points, cell with vacuum) on 16 vCPUs (AMD EPYC), summing to 4.2 min.", "r²SCAN single point, 2 runs: 71 s (10 atoms, 1,216 k-points) and 3.2 min (20 atoms, 672 k-points) on 4 vCPUs (Intel Xeon).", "Together these used 3.7 vCPU-hours and 5 s of an H100.", "These runs were for 4 cuts of its faces together."]}}